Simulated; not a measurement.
{"formula": "InGa4", "space_group": "Fmmm", "property": "orbital make-up of the electronic states", "method": {"name": "r²SCAN, with Löwdin's projections of the states", "program": "our DFT code", "known_error": "In our tests on 61 crystals, our DFT code and VASP agreed within 0.05 eV on a centre and 1 point on a share nine times in ten, but another choice of orbitals often changes a share by 10 to 60% of itself, and typically moves a centre by 0.1 eV, or by 0.3 for an early metal's d and 0.7 for a metal's p."}, "notes": ["Our DFT code projects the states on free atoms' orbitals, made orthogonal by Löwdin's method, and our own script averages over energy, so counts and shares are approximate.", "A shell's centre is the mean energy of the middle 80% of its filled states, over all its element's atoms, and its marks are the means around their 10% and 90% points. Its count includes its share of the bonds, so a formally empty shell has one too.", "Energies are from the Fermi level, and states are counted down to −17 eV. A shell may have gaps between its marks, so its centre is a mean and needn't be a level. Weight in a distant band can pull a mark far out, and the centre too.", "Densities of states are of both spins, and are converged to about 5%, except beside narrow peaks and in dips. Those at the Fermi level are averaged over about 0.1 eV, so beside a steep edge they take in its tail.", "The rest of the states lies in shells that aren't named, such as most elements' outer s, or in no orbital, as between the atoms.", "These states are calculated without spin–orbit coupling, which would split In 5p."], "structure": {"cell": {"a": 4.105, "b": 4.836, "c": 19.809}, "sites": [["In", "4a", 0, 0, 0], ["Ga", "8i", 0, 0, 0.2036], ["Ga", "8i", 0, 0, 0.3874]], "relaxed_in": "r²SCAN", "starting_structure": "a calculated one from the Alexandria database"}, "values": {"filled_shells": {"In 5s": {"electrons_per_atom": 1.2, "centre_eV": -4.59, "lower_mark_eV": -9.0, "upper_mark_eV": -1.0}, "In 5p": {"electrons_per_atom": 1.7, "centre_eV": -4.13, "lower_mark_eV": -8.9, "upper_mark_eV": -0.6}, "Ga 4s": {"electrons_per_atom": 1.3, "centre_eV": -5.19, "lower_mark_eV": -9.8, "upper_mark_eV": -1.1}, "Ga 4p": {"electrons_per_atom": 1.8, "centre_eV": -4.19, "lower_mark_eV": -9.1, "upper_mark_eV": -0.7}}, "states_at_the_fermi_level_per_eV_per_atom": 0.35, "mean_states_per_eV_per_atom_in_ranges_from_the_fermi_level": {"−1.5 to 0 eV": 0.38, "−0.3 to 0 eV": 0.37, "0 to 0.3 eV": 0.37, "0 to 1.5 eV": 0.39}, "shares_at_the_fermi_level_percent": {"Ga 4p": 54, "Ga 4s": 23, "In 5p": 14, "In 5s": 6, "the rest": 2}, "states_at_the_fermi_level_per_eV_per_atom_of_its_element": {"In 5s": 0.11, "In 5p": 0.24, "Ga 4s": 0.1, "Ga 4p": 0.23}}, "ground_state": {"method": "r²SCAN", "program": "our DFT code", "energy_above_hull_meV_per_atom": 125, "magnetic_order": "none"}, "notes_on_the_results": {"notes": ["Within 1.5 eV of the Fermi level the density of states, per eV and atom and averaged over about 0.1 eV, is highest (0.42) at −0.65 eV. Within 1.5 eV of the Fermi level it is lowest (0.35) at the Fermi level.", "The remaining notes are on the crystal's structure and ground state.", "Another structure of this formula, one from Alexandria in space group Fmmm too but with its atoms arranged differently, lies 72 meV per atom below the crystal."]}, "run_times": {"this_property": ["Our DFT code, r²SCAN single point with density of states (5 atoms, 11×11×11 k-mesh, 21×21×21 k-mesh for the density of states): 23 s on 16 vCPUs (AMD EPYC)."]}}